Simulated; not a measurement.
{"formula": "La6As3P2Te", "space_group": "C2/m", "property": "optical response and colour of a metal", "method": {"name": "r²SCAN+rVV10", "program": "dft", "known_error": "In our tests on 21 metals, its reflectance near 633 nm missed the measured one by 4 percentage points in the median, but by 19 to 28 in copper, TiN and AuAl₂, and in an earlier test by 38 in VN."}, "notes": ["The spectrum is that of independent particles, without local fields or spin–orbit coupling. The free electrons' damping isn't calculated, but taken as 0.1 eV. The transitions between bands are smeared by 0.1 eV, and their lifetimes, which would smooth peaks and dips, are left out.", "A reflectance is a flat surface's at normal incidence, and the colour is that of its mirror reflection in daylight. They and ε are means over polarisations. The film is free-standing and has that mean ε, and the sunlight is AM1.5G. The sphere is far smaller than the wavelength, and a value for a range is a mean over photon energy.", "r²SCAN+rVV10 misplaces the f levels of La, so the transitions from or to them are unreliable.", "The lowest plasmon is taken as the first energy at which ε₁ rises through zero with an ε₂ under 2, or under 5 if that zero is sharp. The strongest peak of energy loss can lie far higher."], "values": {"unscreened_plasma_energy_of_free_electrons_eV": 2.77, "least_unscreened_plasma_energy_over_polarisations_eV": 2.64, "polarisation_of_plasmon_and_onset": "none, as they are those of the mean ε", "lowest_plasmon_eV": 0.85, "interband_onset_eV": null, "width_of_clear_window_above_plasmon_eV": 0.39, "reflectance_percent": {"450 nm": 32, "550 nm": 31, "633 nm": 33, "650 nm": 33}, "permittivity_at_633_nm": {"ε1": 9.5, "ε2": 7.6}, "interband_ε2": {"0.5 eV": 0.81, "0.75 eV": 0.29, "1 eV": 0.27, "1.25 eV": 1.1, "1.5 eV": 3.7, "2 eV": 7.6, "3 eV": 7.8, "5 eV": 7.8}, "colour_CIELAB": {"L*": 63, "a*": 2, "b*": 0, "C*": 2}, "sunlight_absorbed_by_an_opaque_piece_percent": 67, "daylight_through_a_10_nm_film_percent": 47, "width_of_hyperbolic_range_eV": 0.0, "absorption_of_a_small_sphere_in_water_um2_per_um3": {"400 to 700 nm": 9.7, "700 to 1350 nm": 2.6}, "mean_interband_ε2_from_800_to_2500_nm": 1.0}, "structure": {"cell": {"a": 19.017, "b": 4.362, "c": 8.764, "beta": 103.14}, "sites": [["La", "4i", 0.1688, 0, 0.0803], ["La", "4i", 0.1733, 0, 0.5922], ["La", "4i", 0.4974, 0, 0.2324], ["As", "2a", 0, 0, 0], ["As", "4i", 0.336, 0, 0.667], ["P", "4i", 0.3329, 0, 0.1663], ["Te", "2c", 0, 0, 0.5]], "relaxed_in": "r²SCAN+rVV10", "starting_structure": "a calculated one from the Alexandria database"}, "ground_state": {"method": "r²SCAN+rVV10", "program": "dft", "energy_above_hull_meV_per_atom": 12, "magnetic_order": "none"}, "notes_on_the_results": {"notes": ["The free electrons' plasma energy is 2.77 eV (2.9 along b, 2.8 at 42° from c and 2.6 at 28° from a). With the transitions between bands, the lowest plasmon lies at 0.85 eV, where the mean ε₁ rises through zero and ε₂, with the free electrons' part, is 1.5.", "Up to 8 eV, the mean ε₂ of the transitions between bands has local peaks of 11 at 4.2 eV and 9.4 at 6.1 eV. It is already over 1 at 0.3 eV, the lowest energy that is looked at, so no onset is given. But it falls under 1 higher up. Counting only energies below 5 eV, it stays there longest from 0.48 eV, and that stretch ends at 1.23 eV. It stays under 1 from the plasmon up to 1.23 eV, which is a clear window of 0.39 eV.", "Between 0.5 and 5 eV, a small sphere of it in water absorbs with its most prominent peak at 0.75 eV, where its cross-section for each volume is 37 μm² per μm³ and ε is −3.7 + 2.0i for the polarisation that absorbs most. By 5 eV that cross-section has risen further, to 46. The sphere's plasmon needs ε₁ near −3.5 and a small ε₂.", "From 6.10 eV to 6.20 eV, ε₁ is negative for one polarisation and positive for another. But to count as hyperbolic it has to be larger in size than ε₂ in both, and no such range is 0.05 eV wide. Within that stretch it comes nearest at 6.14 eV, where ε is −0.39 + 9.6i at 35° from a and 0.39 + 9.3i along b."]}, "run_times": {"this_property": ["r²SCAN+rVV10 single point with independent-particle optics (12 atoms, 200 k-points, 100-point k-mesh for the optics, 238 bands, k·p interpolation between the k-points): 1.8 min on 16 vCPUs (AMD EPYC)."]}}